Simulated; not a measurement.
{"formula": "Ca4PuSe5", "space_group": "I4/mmm", "property": "altermagnetism and spin splitting", "method": {"name": "r²SCAN+rVV10", "program": "dft", "known_error": "Its classing of a given order agreed with a second analysis for all 137 antiferromagnets in our tests, so it is as sure as the calculated order and structure."}, "notes": ["These values belong to the calculated collinear order, which may well not be the real one, and another order would have others.", "The values leave out spin–orbit coupling.", "The remaining notes are on the crystal's structure and ground state.", "A partly filled 5f shell has several states in r²SCAN, and a calculation can end in one that is up to 0.1 eV per atom above the lowest, with another gap and another ranking of the magnetic orders. In our tests, r²SCAN's volumes for metals with moments on plutonium ran from 6% too small to 10% too large.", "The moments on plutonium are the spins alone, without the orbital moment, which opposes the spin and is usually as large or larger. The real moments on plutonium, and their order, may be quite different, and in many such metals they vanish. With five 5f electrons plutonium's real moment is about 1 μB at most, and with six it is zero, so a larger spin here doesn't mean a larger real moment.", "DFT can miss strong correlation in the 5f bands of plutonium, so the real states at the Fermi level may be quite different.", "r²SCAN+rVV10 can give a metal moments that are too large, or that the real one lacks, and can choose the wrong order."], "caution": "The crystal's structure or ground state is in some doubt; see the notes after the results.", "structure": {"cell": {"a": 4.173, "c": 29.654}, "sites": [["Ca", "4e", 0, 0, 0.2005], ["Ca", "4e", 0, 0, 0.3994], ["Pu", "2a", 0, 0, 0], ["Se", "2b", 0, 0, 0.5], ["Se", "4e", 0, 0, 0.101], ["Se", "4e", 0, 0, 0.3]], "relaxed_in": "r²SCAN+rVV10", "starting_structure": "a calculated one from the Alexandria database"}, "values": {"is_altermagnet": false, "largest_spin_moment_within_a_sphere_μB": 5.23}, "ground_state": {"method": "r²SCAN+rVV10", "program": "dft", "energy_above_hull_meV_per_atom": 18, "magnetic_order": "antiferromagnetic", "kind_of_order_is_decided_in_this_method": false}, "notes_on_the_results": {"notes": ["In the calculated order, spins are parallel out to 15.05 Å, and opposed in all of the Pu–Pu pairs at 15.12 Å and in all at 16.23 Å. The real crystal's pattern can be another.", "It isn't an altermagnet, since a translation takes one spin's atoms to the other's, which makes the two spins' bands the same at every k-point. None of the orders that were searched is one.", "The remaining notes are on the crystal's structure and ground state.", "The magnetic order is undecided, since the lowest states are too close to rank with confidence.", "Spin–orbit coupling takes the ground state's density of states at the Fermi level from 0.16 to 0.58 per eV per atom. So large a change may come from a sharp peak, and is then unreliable."]}}